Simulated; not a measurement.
{"step": "CH2CHC* → CHCHC* + H*", "face": "Al₃Ti(110)", "about": "Part of a network of reactions for the thermal atomic layer deposition of Al3Ti on itself. The slab was cut from the crystal at rev-vdW-DF2's lattice (a = 3.833, c = 8.610 Å), and is 8.1 Å thick, with its lowest 57% of atoms held and Al outermost. In rev-vdW-DF2 it had the lowest surface energy of 23 endings of 9 low-index faces that aren't polar, each in its smallest cell, at chemical potentials midway between those of the film's equilibria with its two neighbouring solids. In rev-vdW-DF2's tests of this slab with Cl, CO and an adatom, a finer k-mesh than the energies' moved an energy of adsorption by up to 0.03 eV (1.9%), a wider cell (where the site was the same) by 0.007 eV (0.5%), and more held layers by 0.07 eV (4.5%), where the percentages are of those energies' mean size.", "method": "Plane-wave PAW DFT in our DFT code. rev-vdW-DF2 made the structures and vibrations, from starts that learned potentials proposed, and r²SCAN+rVV10, optB88-vdW and RPBE are single points on those structures. optB88-vdW is close kin to rev-vdW-DF2, so their agreement shows little, and RPBE has no dispersion, so it binds large fragments too weakly. A star marks what is adsorbed. Each fragment is alone in its cell on a clean face, where a film that grows is crowded and rough. Energies are electronic, with no zero-point energy unless they say so. The slab is Al66Ti18, with its lowest 48 atoms held, in a cell of 1.40 nm² by 25 Å, with a dipole correction. Its k-mesh is 2×2 shifted for structures and 3×3 shifted for energies, which are extrapolated from a Gaussian smearing of 0.2 eV. Each energy had a search for lower electronic states. rev-vdW-DF2's also tested for a magnet, and the other methods have spin only where it found one. Wavenumbers are with the slab held still, so by the reduced mass the stretch of a bond to one of its atoms is too low, by up to about half where that atom is much the lighter. Reactants and products are each at their lowest found, and apart, from runs that aren't among those timed here. Atoms count as bonded within 1.22 times the sum of their covalent radii plus 0.1 Å, and hollows of different stacking aren't told apart.", "search": "The learned potential PET-MAD began 18 scans and 40 guesses with the bonds half made, and refined the lowest, which it also tried at 24 other places. Another learned potential climbed from 32 copies of the lowest tops. DFT tried 4 of the lowest paths, and a lower one may exist. Moves between sites and conformers are taken to be faster than the step. One calculator jumped between all these structures, which is the likely cause of any warning on its trajectory's energy.", "known_errors": ["Against 15 barriers of small molecules on Ru, Rh, Ir and NiAl, derived from measurements (three are those of functionals that match molecular beams, one of them RPBE), the mean absolute error was 0.41 eV (46% of the mean size) in rev-vdW-DF2, 0.50 (55%) in r²SCAN+rVV10, 0.35 (39%) in optB88-vdW and 0.16 (18%) in RPBE. On average rev-vdW-DF2 put the 7 from the gas 0.56 eV (77%) too low, the 5 splittings on the surface 0.29 eV (31%) too low and the 3 recombinations 0.28 eV (22%) too high. In rev-vdW-DF2, 29 differences between them of over 0.2 eV (0.87 on average) were 58% off, and 86% had the right sign. So rev-vdW-DF2 missed our pass mark (0.2 eV and 25%, with differences under 50% off and 85% right in sign). RPBE met it. Trends between faces are barely tested. No measured case had a halogen, a precursor or a large ligand, or was on Mo or a silicide.", "A random 162 steps were searched again on PET-MAD alone, about three times as hard and from another seed. In rev-vdW-DF2 its top was over 0.1 eV lower (about 14% of a typical barrier) in 24, and that much higher in 11. Only 10 of the lower ones were converged saddles that lead to the products, and those were at most 0.5 eV lower.", "As a test of the program alone, VASP made r²SCAN+rVV10 single points on the same structures for 1099 steps of smaller fragments without spin. Its barriers differed from our DFT code's by a mean 0.004 eV (0.6% of their mean size), and by at most 0.03."], "outcome": "The top is a saddle that was converged on DFT's forces, with a negative curvature along its mode. DFT relaxations from its two sides gave the structures before and after it. Those could stop at 0.05 eV/Å, so either may be a shelf and no true minimum.", "top_above_the_reactants_eV": {"rev-vdW-DF2": 1.31, "r²SCAN+rVV10": 1.38, "optB88-vdW": 1.38, "RPBE": 1.42, "range": "0.11 eV, 8% of their mean size (0.07 eV without RPBE)"}, "reaction_energy_eV": {"rev-vdW-DF2": 0.22, "r²SCAN+rVV10": 0.17, "optB88-vdW": 0.22, "RPBE": 0.41, "range": "0.24 eV, 94% of their mean size (0.05 eV without RPBE)", "signs": "agree"}, "rates": {"about": "By transition-state theory, at kT/h over the highest in free energy of the top and the two sides, with no tunnelling, diffusion or count of equivalent paths. Where two fragments meet, a constant is per site, and is to be multiplied by both coverages. The adsorbate's atoms vibrate harmonically on a rigid slab, with imaginary modes and those under 50 cm⁻¹ raised to that, which understates the entropy of what is loosely bound.", "°C": [200, 300, 400], "forward": {"rev-vdW-DF2_zero_point_change_to_the_top_eV": -0.22, "rev-vdW-DF2_prefactor_over_the_top_at_300_°C_per_s": "1.4e+13", "log10_rate_constant_per_s": {"rev-vdW-DF2": [1.4, 3.6, 5.1], "r²SCAN+rVV10": [0.7, 3.0, 4.6], "optB88-vdW": [0.6, 2.9, 4.5], "RPBE": [0.2, 2.6, 4.2], "range": [1.2, 1.0, 0.9], "range_without_RPBE": [0.8, 0.7, 0.6]}}, "backward": {"rev-vdW-DF2_zero_point_change_to_the_top_eV": -0.09, "rev-vdW-DF2_prefactor_over_the_top_at_300_°C_per_s": "2.8e+13", "log10_rate_constant_per_s": {"rev-vdW-DF2": [2.8, 4.7, 6.1], "r²SCAN+rVV10": [1.5, 3.6, 5.2], "optB88-vdW": [1.9, 4.0, 5.5], "RPBE": [3.5, 5.4, 6.6], "range": [2.0, 1.8, 1.4], "range_without_RPBE": [1.3, 1.1, 0.9]}}}, "in_rev-vdW-DF2": {"apart": {"CH2CHC*": "C to 2 Al and 1 Ti; C to 1 Ti; C to 1 Al", "CHCHC*": "C to 2 Al and 1 Ti (×2); C to 1 Ti", "H*": "H to 2 Al and 1 Ti"}, "along_the_path": {"before": {"eV_against_the_top_on_the_structures_mesh": -0.88, "parting_C4–H5_Å": 1.11, "bonded": "C to 3 Al and 1 Ti; C to 1 Al (×2)"}, "top": {"eV_against_the_top_on_the_structures_mesh": 0.0, "parting_C4–H5_Å": 1.6, "bonded": "C to 3 Al and 1 Ti; C to 1 Al; H to 1 Ti"}, "after": {"eV_against_the_top_on_the_structures_mesh": -1.01, "parting_C4–H5_Å": 2.92, "bonded": "C to 3 Al and 1 Ti; C to 1 Al; C to 2 Al; H to 2 Al and 1 Ti"}}, "at_the_top": {"bonds_to_the_slab_Å": {"C1–Ti(s)": [2.07], "C1–Al(s)": [2.07, 2.15, 2.2], "C4–Al(s)": [2.01], "H5–Ti(s)": [2.13]}, "own_bonds_Å": {"C1–C2": 1.44, "C2–H3": 1.1, "C2–C4": 1.41, "C4–H6": 1.1}, "bader_charge_e": -2.9, "bader_charges_e": {"C1": -1.82, "C2": -0.12, "H3": 0.02, "C4": -0.68, "H5": -0.31, "H6": 0.02}, "work_function_eV": {"clean": 4.3, "with_it": 4.18}, "d_band_centre_of_the_bonded_atoms_when_clean_eV": 1.23, "largest_move_of_a_slab_atom_Å": 0.31, "wavenumbers_cm-1": "1095i 131 245 257 355 410 439 531 642 727 814 900 1017 1149 1228 1317 2938 2985", "structure_Å": "C1 0.00 0.00 0.24; C2 -0.69 -0.19 1.49; H3 -0.27 0.29 2.39; C4 -1.95 -0.82 1.58; H5 -2.76 0.08 0.53; H6 -2.45 -0.77 2.56; Ti(s) 1.48 0.08 -1.20; Al(s) -1.27 0.09 -1.39; Al(s) 0.25 -2.12 0.01; Al(s) 0.19 2.18 0.05; Al(s) -2.56 -2.09 0.15; Ti(s) -3.91 0.11 -1.26"}}, "run_times": ["a search for a fragment's poses with the learned potential PET-MAD (90 atoms): 491 s on 16 vCPUs (AMD EPYC).", "a search for a step's saddles with the learned potential PET-MAD (90 atoms): 626 s on 16 vCPUs (Intel Xeon).", "rev-vdW-DF2 search for a saddle and its ends in our DFT code, with the learned potential PET-MAD choosing the steps, 2 runs (90 atoms): 547 to 1,481 s each on 16 vCPUs (Intel Xeon).", "rev-vdW-DF2 relaxation of a slab in our DFT code (84 atoms): 22 s on 16 vCPUs (AMD EPYC).", "rev-vdW-DF2 single point on a slab in our DFT code, with a search for lower electronic states, 3 runs (84 to 90 atoms): 16 to 293 s each on 16 vCPUs (AMD EPYC).", "r²SCAN+rVV10 single point on a slab in our DFT code, with a search for lower electronic states, 2 runs (84 to 90 atoms): 87 to 103 s each on 16 vCPUs (AMD EPYC).", "optB88-vdW single point on a slab in our DFT code, with a search for lower electronic states, 2 runs (84 to 90 atoms): 23 to 49 s each on 16 vCPUs (AMD EPYC).", "RPBE single point on a slab in our DFT code, with a search for lower electronic states, 2 runs (84 to 90 atoms): 21 to 77 s each on 16 vCPUs (AMD EPYC, Intel Xeon).", "searches for saddles and their ends with a learned potential, and not DFT (90 atoms): 42 s on one shared H100.", "rev-vdW-DF2 force constants of an adsorbate by finite differences in our DFT code (90 atoms): 1,041 s on 16 vCPUs (Intel Xeon)."]}